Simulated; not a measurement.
{"formula": "AcTiO3Cl", "space_group": "C2/m", "property": "spin–orbit splittings at the band edges", "method": {"name": "r²SCAN with spin–orbit coupling", "program": "dft", "known_error": "In our tests on 11 semiconductors with no atom heavier than tellurium, r²SCAN's split-off energies were typically 5% under the measured ones (in Carrier and Wei, arXiv:cond-mat/0403409), while its gaps are usually too narrow, and its spin splittings have had only one test against measurement (Sakano et al., arXiv:1205.3005)."}, "notes": ["The bands, and so the gap, were made self-consistent with spin–orbit coupling, with no atom moved.", "The crystal has an inversion, which with time reversal keeps every level twofold, so no band's spins are split.", "Coordinates of k are in the reciprocal axes of the conventional cell.", "The remaining notes are on the crystal's structure and ground state.", "In a wide-gap oxide of Ti, V, Nb, Ta, Mo or W, the gap in r²SCAN is typically 0 to 15% below the measured edge of absorption, by our tests."], "structure": {"cell": {"a": 9.799, "b": 4.095, "c": 10.978, "beta": 105.91}, "sites": [["Ac", "4i", 0.2201, 0, 0.2131], ["Ti", "4i", 0.3746, 0, 0.556], ["O", "4i", 0.1697, 0, 0.4466], ["O", "4i", 0.352, 0, 0.7193], ["O", "4i", 0.4271, 0, 0.3899], ["Cl", "4i", 0.1129, 0, 0.9054]], "relaxed_in": "r²SCAN", "starting_structure": "a guess, made by putting other elements into another crystal's structure, and relaxing or resizing it with learned potentials"}, "values": {"r²SCAN_gap_without_the_coupling_eV": 3.68, "r²SCAN_gap_with_the_coupling_eV": 3.63, "valence_top_at": "near k = (0.06, 0.31, −0.43)", "conduction_bottom_at": "near k = (0.79, 0, −0.58)", "valence_spin_splitting_meV": 0, "valence_spin_splitting_coefficient_α_eV_Å": 0, "conduction_spin_splitting_meV": 0, "conduction_spin_splitting_coefficient_α_eV_Å": 0}, "ground_state": {"method": "r²SCAN", "program": "dft", "energy_above_hull_meV_per_atom": 37, "magnetic_order": "none"}, "notes_on_the_results": {"notes": ["Without the coupling, neither edge is a threefold level that lies clear of the other bands, so no split-off energy is given."]}, "run_times": {"this_property": ["r²SCAN+SOC single point with band energies (12 atoms, 48 k-points, with a search for the band edges over many further k-points): 4.8 min on 16 vCPUs (Intel Xeon)."]}}